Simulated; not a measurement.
{"formula": "HfCoP", "space_group": "Pnma", "property": "optical response and colour of a metal", "method": {"name": "r²SCAN", "program": "dft", "known_error": "In our tests on 21 metals, its reflectance near 633 nm missed the measured one by 4 percentage points in the median, but by 19 to 28 in copper, TiN and AuAl₂, and in an earlier test by 38 in VN."}, "notes": ["The spectrum is that of independent particles, without local fields or spin–orbit coupling. The free electrons' damping isn't calculated, but taken as 0.1 eV. The transitions between bands are smeared by 0.1 eV, and their lifetimes, which would smooth peaks and dips, are left out.", "A reflectance is a flat surface's at normal incidence, and the colour is that of its mirror reflection in daylight. They and ε are means over polarisations. The film is free-standing and has that mean ε, and the sunlight is AM1.5G. The sphere is far smaller than the wavelength, and a value for a range is a mean over photon energy."], "caution": "Some of these results are doubtful; see the notes after them.", "structure": {"cell": {"a": 6.241, "b": 3.652, "c": 7.049}, "sites": [["Hf", "4c", 0.0199, 0.25, 0.1832], ["Co", "4c", 0.1382, 0.25, 0.5619], ["P", "4c", 0.273, 0.25, 0.8855]], "relaxed_in": "r²SCAN", "starting_structure": "a calculated one from the Materials Project"}, "values": {"unscreened_plasma_energy_of_free_electrons_eV": null, "polarisation_of_plasmon_and_onset": "none, as they are those of the mean ε", "lowest_plasmon_eV": null, "interband_onset_eV": null, "reflectance_percent": {"450 nm": 46, "550 nm": 49, "633 nm": 54, "650 nm": 55}, "permittivity_at_633_nm": {"ε1": 5.3, "ε2": 24}, "interband_ε2": {"0.5 eV": 28, "0.75 eV": 26, "1 eV": 28, "1.25 eV": 34, "1.5 eV": 30, "2 eV": 24, "3 eV": 16, "5 eV": 9.9}, "colour_CIELAB": {"L*": 76, "a*": 3, "b*": 4, "C*": 5}, "sunlight_absorbed_by_an_opaque_piece_percent": 47, "daylight_through_a_10_nm_film_percent": 23, "width_of_hyperbolic_range_eV": 0.0, "absorption_of_a_small_sphere_in_water_um2_per_um3": {"400 to 700 nm": 12, "700 to 1350 nm": 3.1}, "mean_interband_ε2_from_800_to_2500_nm": 29}, "ground_state": {"method": "r²SCAN", "program": "dft", "energy_above_hull_meV_per_atom": 0, "magnetic_order": "none"}, "notes_on_the_results": {"notes": ["In this method it is a semimetal, whose few free carriers depend on how the Fermi level is smeared. Their plasma energy comes out about 1.0 eV (0.8 along a, 1.2 along b and 1.0 along c), which is too rough to count as a value, and the plasmon gets none either.", "Up to 8 eV, the mean ε₂ of the transitions between bands has a local peak of 34 at 1.2 eV. It is already over 1 at 0.3 eV, the lowest energy that is looked at, so no onset is given.", "At 633 nm, by axis, ε is −0.93 + 17i along a, 6.5 + 27i along b and 10 + 29i along c. Depending on the polarisation, it reflects 52% along a, 55% along b and 55% along c, a contrast of 3 points.", "The absorption of a small sphere of it in water has no strong, clear peak between 0.5 and 5 eV, but rises to 37 μm² per μm³ by 5 eV. The sphere's plasmon needs ε₁ near −3.5 and a small ε₂.", "From 3.04 eV to 3.84 eV, ε₁ is negative for one polarisation and positive for another, and that is the widest of several such stretches. But to count as hyperbolic it has to be larger in size than ε₂ in both, and no such range is 0.05 eV wide. Within that stretch it comes nearest at 3.20 eV, where ε is 7.1 + 16i along a, 3.9 + 16i along b and −1.3 + 16i along c."]}, "run_times": {"this_property": ["r²SCAN single point with independent-particle optics (12 atoms, 360 k-points, 91 empty bands): 56 min on 4 vCPUs (AMD EPYC)."]}}